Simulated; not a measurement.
{"formula": "Fe4Co8GaSi3", "space_group": "R-3m", "property": "Bader charges", "method": {"name": "r²SCAN, with Bader's analysis of the density", "program": "our DFT code", "known_error": "In our tests on over 100 crystals, our DFT code's and VASP's mean charges of an element differed by 0.01 e in the median, and by about 0.3 e at most, in perchlorates, where our DFT code's match a calculation with all the electrons."}, "notes": ["Sites are numbered by element in the order of the structure's list, and are given only where an element's atoms differ by 0.05 e or more.", "A Bader charge is not an oxidation state: in a salt it's usually smaller, and in an alloy it also counts how the atoms share the space.", "Our own script averages the atoms' charges, and gives any maximum of the density on a bond between two like atoms of a non-metal or metalloid to those atoms.", "Electrons between the atoms, as in an electride, count as an atom's unless the density has a maximum there.", "The remaining notes are on the crystal's structure and ground state.", "r²SCAN can give a metal moments that are too large, or that the real one lacks, and can choose the wrong order."], "structure": {"cell": {"a": 3.971, "c": 38.906}, "sites": [["Fe", "6c", 0, 0, 0.1253], ["Fe", "6c", 0, 0, 0.3751], ["Co", "6c", 0, 0, 0.0643], ["Co", "6c", 0, 0, 0.1875], ["Co", "6c", 0, 0, 0.311], ["Co", "6c", 0, 0, 0.4381], ["Ga", "3a", 0, 0, 0], ["Si", "3b", 0, 0, 0.5], ["Si", "6c", 0, 0, 0.2498]], "relaxed_in": "r²SCAN", "starting_structure": "a calculated one from the Materials Project"}, "values": {"mean_charges_e": {"Fe": 0.45, "Co": -0.28, "Ga": 0.2, "Si": 0.09}, "charges_of_unlike_sites_e": {"Fe1": 0.48, "Fe2": 0.42}, "mean_basin_volumes_Å3": {"Fe": 10.0, "Co": 11.3, "Ga": 11.5, "Si": 11.9}}, "ground_state": {"method": "r²SCAN", "program": "our DFT code", "energy_above_hull_meV_per_atom": 0, "magnetic_order": "ferromagnetic"}, "run_times": {"this_property": ["Our DFT code, r²SCAN single point with Bader charges (16 atoms, 1,352 k-points, spin-polarised): 1.7 min on 16 vCPUs (AMD EPYC)."]}}